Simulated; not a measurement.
{"formula": "CuVS2", "space_group": "R3m", "property": "magnetic ordering temperature, exchange couplings and magnons", "method": {"name": "r²SCAN linear response, with a classical Monte Carlo", "program": "The DFT code and UppASD 6.0.2", "known_error": "On insulators it came within a fifth of the measured ordering temperature for 10 of 16 in our first test, but within a quarter for only 3 of 11 in a second, where it gave 0.5 to 5 times the measured one."}, "notes": ["These values belong to the calculated collinear order, which may well not be the real one, and another order would have others.", "The spins are turned slightly, with all the electrons free to relax, and the energy is mapped on E = −Σ J e·e over pairs of unit vectors, so a positive J favours parallel spins.", "The response is on a k-mesh of 135 points, with 172 empty bands and a smearing of 0.05 eV.", "The model leaves out anisotropy, which can hold a collinear order against a small gain.", "The Curie–Weiss temperature is much rougher than an ordering temperature, and can have the wrong sign where couplings compete.", "A coupling's neighbours are the number of such pairs that an atom of its first site has, on average.", "With the same couplings, quantum spins S would have mean-field and Curie–Weiss temperatures (S + 1)/S times as large as these classical ones.", "The remaining notes are on the crystal's structure and ground state.", "r²SCAN can choose the wrong magnetic order, or give one to a crystal that really has none."], "caution": "Some of these results are doubtful; see the notes after them.", "values": {"neel_temperature_K": null, "mean_field_temperature_K": null, "curie_weiss_temperature_K": -1410, "model_keeps_the_order": false, "magnon_bandwidth_meV": null, "mean_spins_with_what_they_induce_μB": {"V": 0.96}, "chief_couplings": [{"pair": "V–V", "distance_Å": 3.32, "neighbours": 2, "spins": "opposed", "J_meV": -71.1}, {"pair": "V–V", "distance_Å": 3.32, "neighbours": 4, "spins": "half opposed", "J_meV": -39.9}, {"pair": "V–V", "distance_Å": 5.75, "neighbours": 6, "spins": "33% opposed", "J_meV": {"from": -8.8, "to": -6.4}}, {"pair": "V–V", "distance_Å": 6.64, "neighbours": 2, "spins": "parallel", "J_meV": -3.5}, {"pair": "V–V", "distance_Å": 6.64, "neighbours": 2, "spins": "opposed", "J_meV": -2.0}, {"pair": "V–V", "distance_Å": 6.64, "neighbours": 2, "spins": "opposed", "J_meV": 0.9}, {"pair": "V–V", "distance_Å": 8.2, "neighbours": 12, "spins": "33% opposed", "J_meV": {"from": -0.42, "to": -0.05}}]}, "structure": {"cell": {"a": 3.32, "c": 19.346}, "sites": [["Cu", "3a", 0, 0, 0], ["V", "3a", 0, 0, 0.1469], ["S", "3a", 0, 0, 0.7358], ["S", "3a", 0, 0, 0.887]], "relaxed_in": "r²SCAN", "starting_structure": "a calculated one from the Alexandria database"}, "ground_state": {"method": "r²SCAN", "program": "dft", "energy_above_hull_meV_per_atom": 104, "magnetic_order": "antiferromagnetic"}, "notes_on_the_results": {"notes": ["With all its spins parallel, the crystal lies 75 meV per spin above this order in r²SCAN, which is far less than in the model. So its spins don't follow the model, and none of these values can be relied on.", "In this calculation it is an insulator, with a gap of 0.41 eV. That is judged on a k-mesh, between whose points so narrow a gap may close.", "All of one atom's couplings add up to: V +155 meV. In such a sum each counts as positive where it favours this order. The model fades them out between 7 and 14 Å, and each sum is of the faded ones, though the chief couplings are given whole. Pairs that the crystal's symmetry relates have different couplings in this order, which no Heisenberg model on a rigid lattice would give. One cause may be that the order strains the cell, so that the pairs' lengths differ from those listed by up to 0.02 Å. The couplings are therefore averaged for all but the magnons, and then add up to: V +86.6 meV. In the model, parallel spins lie 226 meV per spin above this order, with the structure held.", "Cooled in UppASD, the model ends in a spiral or canted state, 12 meV per spin below this order. That gain is 22.0% of the cooled state's energy. In that state the V–V pairs at 3.32 Å that are parallel in this order have a mean cosine of −0.50, and the V–V pairs at 3.32 Å that are opposed in this order have a mean cosine of −0.50.", "In a classical Monte Carlo (UppASD) the cooled state orders at 58 K, against 430 K in mean field. Since that state isn't the collinear order that was calculated, neither of its temperatures is given as a value. Couplings from small turns may not hold so far from the calculated order, so they suggest only that turning some spins would lower it. In one direction its order has next to no stiffness, since its layers or chains are hardly coupled or since couplings cancel, and a lone layer or chain of such spins never quite orders. So the Monte Carlo's figure is only an estimate: the temperature at which the order spreads across the finite sample that was simulated, or across one of its layers. Whether and where the real crystal orders would depend on its anisotropy and on quantum fluctuations, which are left out.", "The remaining notes are on the crystal's structure and ground state.", "A non-collinear magnetic order, of which none was calculated, is likely to be lower.", "Without a U, the gap in r²SCAN of a compound with moments on an open d shell can be several times too narrow."]}, "run_times": {"this_property": ["r²SCAN single point (16 atoms, 60 k-points, spin-polarised, light settings): 22 s on 4 vCPUs (AMD EPYC).", "r²SCAN single point with exchange couplings (16 atoms, 135 k-points, spin-polarised): 7.2 min on 16 vCPUs (AMD EPYC).", "UppASD, classical Heisenberg Monte Carlo temperature scan with the model's ground state and spin waves (4 spins and 360 couplings per cell, supercells of some thousands of spins): 66 s on 16 vCPUs (AMD EPYC).", "Together these used 2.3 vCPU-hours."]}}